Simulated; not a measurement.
{"formula": "AgMnCr4Se8", "space_group": "F-43m", "property": "lattice thermal conductivity", "of": {"temperature_K": 600}, "method": {"name": "the phonons' Boltzmann equation with three-phonon, four-phonon and isotope scattering but none by electrons or spins, and wave-like tunnelling between branches, on forces from r²SCAN", "program": "The DFT code, phono3py 4.13 and FourPhonon 1.3, with our own scripts for the force constants", "known_error": "In our test on six metals, against the lattice's part in published calculations that have the electrons' scattering, three came within 15% and three were about 2 to 4 times too high, and four carbides and nitrides that we checked for their high values were 4 to 9 times too high."}, "notes": ["The crystal is taken as perfectly ordered, and any mixing of its elements on one kind of site, as in a solid solution, would usually lower the conductivity, and greatly if their masses differ widely.", "The conductivity is a mean over directions, for the perfect lattice as it is at 0 K, whether or not that survives to this temperature.", "The force constants were fitted to the forces in 56 randomly displaced supercells, without the long-range forces of Born charges, which need a gap.", "The forces are those of the ferromagnetic state that was calculated, at 0 K. Heat that the spins carry is left out, and so is their scattering of phonons. That scattering would lower the lattice's part, above all where the spins are disordered.", "In r²SCAN the crystal has no gap, or one of under 0.1 eV. Heat that electrons carry, which is most of a good metal's, is left out, and so is their scattering of phonons. In our test, InAs, InSb and black phosphorus, whose calculated gaps are under 0.1 eV, came within 13% of their measured conductivities. Cu, TiC and θ-TaN came within 15% of the lattice's part in published calculations that have that scattering, but W was 4 times as high. Al was about 2 to 3.5 times as high as published even without it. TiN, HfN, TaC and NbC, which were checked for their high values, were 4 to 9 times as high as published lattice parts.", "The strongest bonds set the cubic forces' share, which says little of a loosely held atom.", "The carriers' medians are weighted by the heat that each mode carries, and that of the free path needn't be the product of the other two. These medians follow whichever modes still carry the heat, so more scattering can raise them.", "Branches are counted from the lowest at each wavevector.", "The phonons' mesh has 729 wavevectors, and a listed mode's share of the heat is that of all its equivalent wavevectors together. The modes nearest Γ also stand for the longer waves that the mesh misses, so their shares, and those of the lowest frequencies, depend on the mesh.", "Tunnelling between branches is in the conductivity, and is left out of the shares of the heat and of the medians.", "An element's sites are numbered in the order in which the structure lists them.", "The heat capacity and the diffusivity too are the vibrations' alone.", "The supercells' electrons are smeared by 0.2 eV, which weakens any anomaly that comes from the Fermi surface.", "Wavevectors q are in the reciprocal axes of the conventional cell.", "The remaining notes are on the crystal's structure and ground state.", "Without a U, r²SCAN can turn an insulating sulfide or selenide with moments into a metal, as r²SCAN did GaV₄S₈ in our tests, though most such metals had no gap in HSE06 either.", "r²SCAN can give a metal moments that are too large, or that the real one lacks, and can choose the wrong order."], "caution": "Some of these results are doubtful; see the notes after them.", "structure": {"cell": {"a": 10.662}, "sites": [["Ag", "4a", 0, 0, 0], ["Mn", "4c", 0.25, 0.25, 0.25], ["Cr", "16e", 0.6265, 0.6265, 0.6265], ["Se", "16e", 0.3853, 0.3853, 0.3853], ["Se", "16e", 0.8617, 0.8617, 0.8617]], "relaxed_in": "r²SCAN", "starting_structure": "a calculated one, made by putting other elements into a structure from the Materials Project or the Crystallography Open Database and relaxing it with the learned potential PET-OMat"}, "values": {"conductivity_W_per_m_K": 2.6, "isotopically_pure_conductivity_W_per_m_K": 2.6, "conductivity_in_100_nm_grains_W_per_m_K": 1.7, "frequency_below_which_heat_is_carried_in_100_nm_grains_cm-1": {"50%": 42, "90%": 116}, "percent_of_heat_by_the_lowest_three_branches_in_100_nm_grains": 77, "lattice_thermal_diffusivity_mm2_per_s": 1.4, "isochoric_heat_capacity_MJ_per_m3_K": 1.88, "heat_carriers": {"median_free_path_nm": 54, "median_speed_km_per_s": 1.9, "median_lifetime_ps": 19, "percent_of_heat_capacity_that_carries_half_the_heat": 0.62}, "frequency_below_which_heat_is_carried_cm-1": {"50%": 33, "90%": 96}, "percent_of_heat_by_frequency_cm-1": {"0 to 20": 17, "20 to 40": 41, "40 to 60": 22, "60 to 80": 7, "80 to 100": 3, "100 to 120": 4, "120 to 140": 3, "over 140": 3}, "percent_of_heat_by_branch": {"1": 26, "2": 32, "3": 27, "4": 1, "5": 1, "6": 1, "7 to 42": 12}, "modes_that_carry_the_most_heat": [{"branch": 3, "at": "q = (1/9, 1/9, 1/9)", "equivalent_wavevectors": 8, "frequency_cm-1": 26, "speed_km_per_s": 4.3, "lifetime_ps": 40, "percent_of_heat": 8.5}, {"branch": 3, "at": "q = (1/3, 1/9, 1/9)", "equivalent_wavevectors": 24, "frequency_cm-1": 48, "speed_km_per_s": 3.9, "lifetime_ps": 13, "percent_of_heat": 4.6}, {"branch": 2, "at": "q = (1/9, 1/9, 1/9)", "equivalent_wavevectors": 8, "frequency_cm-1": 12, "speed_km_per_s": 1.9, "lifetime_ps": 110, "percent_of_heat": 4.3}, {"branch": 1, "at": "q = (1/9, 1/9, 1/9)", "equivalent_wavevectors": 8, "frequency_cm-1": 12, "speed_km_per_s": 1.9, "lifetime_ps": 110, "percent_of_heat": 4.3}, {"branch": 2, "at": "q = (1/3, 1/9, 1/9)", "equivalent_wavevectors": 24, "frequency_cm-1": 24, "speed_km_per_s": 1.9, "lifetime_ps": 44, "percent_of_heat": 3.9}, {"branch": 3, "at": "q = (2/9, 2/9, 0)", "equivalent_wavevectors": 12, "frequency_cm-1": 42, "speed_km_per_s": 4.0, "lifetime_ps": 18, "percent_of_heat": 3.7}, {"branch": 2, "at": "q = (2/9, 2/9, 0)", "equivalent_wavevectors": 12, "frequency_cm-1": 21, "speed_km_per_s": 2.1, "lifetime_ps": 62, "percent_of_heat": 3.7}, {"branch": 1, "at": "q = (1/3, 1/9, 1/9)", "equivalent_wavevectors": 24, "frequency_cm-1": 23, "speed_km_per_s": 2.1, "lifetime_ps": 35, "percent_of_heat": 3.6}], "heat_capacity_weighted_anharmonic_linewidth_percent_of_frequency": 2.2, "cubic_forces_at_classical_thermal_displacements_percent_of_harmonic": 27, "four_phonon_percent_of_heat_carrying_phonons_scattering": 14, "tunnelling_percent_of_conductivity": 7}, "ground_state": {"method": "r²SCAN", "program": "dft", "energy_above_hull_meV_per_atom": 0, "magnetic_order": "ferromagnetic"}, "notes_on_the_results": {"notes": ["Its phonons live so long that scattering by electrons, which is left out, may well dominate. So the conductivity may be several times too high, and fall too fast with temperature.", "The conductivity would be 16% higher without four-phonon scattering, and unchanged in the relaxation-time approximation.", "Our own correction for the longest sound waves, which phono3py's mesh samples poorly, gives 14% of the conductivity.", "The grains' walls are taken to scatter every phonon. The conductivity in grains includes 0.19 W/(m K) of tunnelling, which was calculated again with the walls' scattering added to the modes' widths.", "Tunnelling isn't calculated again for the mean values without four-phonon scattering and with one isotope of each element, but is held at 0.19 W/(m K).", "By the fitted force constants, the lowest optical mode at Γ is 78 cm⁻¹, with 61% of its kinetic energy on Ag and 32% on Se (20% on Se2 and 12% on Se1); and the lowest mode of the waves that double the cell, at L, is 41 cm⁻¹, moving the atoms mostly across the wavevector, with 63% of its kinetic energy on Se (34% on Se2 and 28% on Se1), 20% on Cr and 14% on Ag. A mode can be low because its atoms are heavy, so these shares needn't show which atom is held most loosely.", "A separate calculation of its harmonic spectrum, by frozen waves, found no imaginary mode at its own wavevectors.", "The remaining notes are on the crystal's structure and ground state.", "The Mn ions lie on a symmetry axis and, by a rough count from the net moment, may have their d level partly filled, and no run started from a Jahn–Teller distortion that alternates from ion to ion. So r²SCAN could have missed a gap that needs such a distortion, or an order of the orbitals or charges.", "The ground state's Fermi level lies about 0.4 eV below a gap of about 0.6 eV, with 1 hole between them for every 14 atoms."]}, "run_times": {"this_property": ["Drawing of randomly displaced supercells: 1 s on 4 vCPUs (AMD EPYC).", "r²SCAN single point, 60 runs (spin-polarised): from 57 s (42 atoms, 32 k-points) to 3.2 min (70 atoms, 30 k-points) on 16 vCPUs (AMD EPYC), summing to 1.9 h.", "phono3py and FourPhonon, phonon Boltzmann transport with three-phonon scattering and randomly sampled four-phonon processes, after a fit of force constants to given forces (14 atoms, 729 three-phonon q-points): 85 s on 16 vCPUs (AMD EPYC).", "Together these used 31 vCPU-hours."]}}